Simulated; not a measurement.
{"formula": "NbAg2Zn3", "space_group": "P4/mmm", "property": "plasma frequency and Fermi velocity", "method": {"name": "r²SCAN", "program": "The DFT code and BoltzTraP2 26.3.1", "known_error": "In our tests on 28 metals, its plasma frequencies missed the measured ones by 13% in the median and were mostly too high, most of all in the magnets Fe and FeSn, at 1.7 and 2.6 times the measured."}, "notes": ["BoltzTraP2 interpolated the bands from 207 irreducible k-points. The sums over the Fermi surface are at 300 K, without spin–orbit coupling. The plasma frequency is Drude's, unscreened. All electrons are taken to have one mean free path λ, which isn't calculated. Correlations that make electrons heavier are left out."], "structure": {"cell": {"a": 2.841, "c": 11.664}, "sites": [["Nb", "1a", 0, 0, 0], ["Ag", "2g", 0, 0, 0.3359], ["Zn", "1d", 0.5, 0.5, 0.5], ["Zn", "2h", 0.5, 0.5, 0.1706]], "relaxed_in": "r²SCAN", "starting_structure": "a calculated one from the Alexandria database"}, "values": {"plasma_frequency_eV": 6.05, "rms_fermi_velocity_1e5_m_per_s": 7.6, "resistivity_times_mean_free_path_1e-16_ohm_m2": 11.2, "lowest_plasma_frequency_eV": 5.21, "highest_plasma_frequency_eV": 6.43, "resistivity_times_mean_free_path_along_best_axis_1e-16_ohm_m2": 10.3, "resistivity_times_mean_free_path_along_worst_axis_1e-16_ohm_m2": 13.7}, "ground_state": {"method": "r²SCAN", "program": "dft", "energy_above_hull_meV_per_atom": 71, "magnetic_order": "none"}, "notes_on_the_results": {"notes": ["The plasma frequency is 6.43 eV in the ab plane and 5.21 along c, with a root mean square of 6.05. On their own k-mesh, these sums have 0.38 states per eV and atom at the Fermi level.", "The resistivity times λ is 10.3 × 10⁻¹⁶ Ω m² in the ab plane and 13.7 along c, with a harmonic mean of 11.2."]}, "run_times": {"this_property": ["r²SCAN single point with band energies, 3 runs (6 atoms, 484 k-points): from 15 s (bands at 90 k-points) to 25 s (bands at 320 k-points) on 4 vCPUs (AMD EPYC), summing to 59 s.", "BoltzTraP2, band interpolation and Boltzmann transport, 2 runs (6 atoms, 5 bands): 12 s (207 irreducible k-points) and 13 s (90 irreducible k-points) on 4 vCPUs (AMD EPYC).", "Together these used 5.6 vCPU-minutes."]}}